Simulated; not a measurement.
{"step": "Mo(CO)2* → Mo(CO)* + CO*", "covered_by": "N*, 12 in the cell, or 10.8 a nm²", "face": "Mo(321)", "about": "Part of a network of reactions for the thermal atomic layer deposition of Mo on itself. The slab was cut from the crystal at rev-vdW-DF2's lattice (a = 3.149 Å), and is 8.2 Å thick, with its lowest 45% of atoms held. It has narrow (110) terraces, between close-packed steps. In rev-vdW-DF2's tests of this slab with Cl, CO and an adatom, a finer k-mesh than the energies' moved an energy of adsorption by up to 0.02 eV (0.9%), a wider cell (where the site was the same) by 0.010 eV (0.5%), and more held layers by 0.007 eV (0.4%), where the percentages are of those energies' mean size.", "method": "Plane-wave PAW DFT in our DFT code. rev-vdW-DF2 made the structures and vibrations, from starts that learned potentials proposed, and r²SCAN+rVV10, optB88-vdW and RPBE are single points on those structures. optB88-vdW is close kin to rev-vdW-DF2, so their agreement shows little. RPBE has no dispersion, so it binds large fragments too weakly, to the slab and to each other. A star marks what is adsorbed. Energies are electronic, with no zero-point energy unless they say so. PET-MAD ran with D3 dispersion. The slab is Mo66, with its lowest 30 atoms held, in a cell of 1.11 nm² by 25 Å, with a dipole correction. Its k-mesh is 2×2 shifted for structures and 3×3 for energies, which are extrapolated from a Gaussian smearing of 0.2 eV. Each energy had a search for lower electronic states. rev-vdW-DF2's also tested for a magnet, and the other methods have spin only where it found one. In a bond or a structure the slab's atoms are marked (s) and the layer's (l), and z is from the slab's highest atom under the layer alone. Atoms count as bonded within 1.22 times the sum of their covalent radii plus 0.1 Å, and hollows of different stacking aren't told apart. Wavenumbers are with the slab held still, so by the reduced mass the stretch of a bond to one of its atoms is too low, by up to about half where that atom is much the lighter. The layer is held still too, so the stretch of a heavy atom's bond to one of its light atoms can be several times too low. The layer's copies are spectators, and whatever the equation names is added to them. Every structure has that same count, which stay whole on the slab but are arranged anew, and its energy is taken against the layer alone, as its own search arranged it, which needn't be the lowest way. What is added can squeeze the spectators into the rest of a small cell, which can cost more than on a wide face at this coverage. Only a metal atom that is added, bare or in a complex, may bond to spectators, and not if one of its ligands is their like. Any other bond to one counts as another species, and so as another step. Whether such a layer would form, or last at a process's temperature, isn't tested here. Each reactant and product is at its lowest found, in a cell of its own with the whole layer.", "the_layer_alone_in_rev-vdW-DF2": {"copies_by_their_bonds": {"N to 4 Mo": 6, "N to 3 Mo": 4, "N to 5 Mo": 1, "N to 2 Mo": 1}, "it_rebuilds_the_face": "It moves atoms of the slab by up to about 0.8 Å."}, "search": "The learned potential PET-MAD began 18 scans and 40 guesses with the bonds half made, tried tops in 96 further arrangements of the spectators, and refined the lowest. DFT tried 2 of its lowest paths, and a lower one may exist. Moves between sites, of the spectators too, are taken to be faster than the step.", "known_errors": ["Against 15 barriers of small molecules on Ru, Rh, Ir and NiAl, derived from measurements (three are those of functionals that match molecular beams, one of them RPBE), the mean absolute error was 0.41 eV (46% of the mean size) in rev-vdW-DF2, 0.50 (55%) in r²SCAN+rVV10, 0.35 (39%) in optB88-vdW and 0.16 (18%) in RPBE. On average rev-vdW-DF2 put the 7 from the gas 0.56 eV (77%) too low, the 5 splittings on the surface 0.29 eV (31%) too low and the 3 recombinations 0.28 eV (22%) too high. In rev-vdW-DF2, 29 differences between them of over 0.2 eV (0.87 on average) were 58% off, and 86% had the right sign. So rev-vdW-DF2 missed our pass mark (0.2 eV and 25%, with differences under 50% off and 85% right in sign). RPBE met it. Trends between faces are barely tested. No measured case had a halogen, a precursor or a large ligand, or was on Mo or a silicide.", "In all 26 whole reactions that were checked against tabulated enthalpies (of metal halides, carbonyls and RuO₄), all four methods put the way from the gaseous precursor to the film too far uphill, by a mean 1.6 to 1.9 eV a molecule (47% to 57% of the mean size). Their spread doesn't show this error, and how it's shared among the steps is unknown.", "That check is of clean faces. Among spectators only two values were checked, water's binding among O on Ru and CO's barrier to burning among O on Rh (with 0.44 of a layer, against the measured 0.5), and the mean absolute error was 0.18 eV (20% of the mean size) in rev-vdW-DF2, 0.33 (37%) in r²SCAN+rVV10, 0.18 (21%) in optB88-vdW and 0.27 (30%) in RPBE. These are too few for a pass.", "A lower arrangement may exist. A fragment that is no step's reactant has seldom had such a start.", "Of 161 random states and tops on covered faces, a search twice as long from another seed found one lower by over 0.1 eV for 29 (18%), by 1.12 eV at most, and only a higher one for 25. It found one for 1 of the 2 that had none.", "In 14 random cases with no spin in the narrower cells, VASP's r²SCAN+rVV10 gave the saddles' heights over their two ends within 0.008 eV of this program's on average (1.0% of their mean size), and 0.04 eV at worst."], "outcome": "On the lowest proposed path DFT couldn't converge this step's saddle, so the barrier is only an estimate, which may be too high or too low. The top is no stationary point: DFT relaxed it with its reacting coordinates held where PET-MAD's path was highest, and with springs on any other bond within the adsorbate that was about to part. ", "top_above_the_reactants_eV": {"clean": {"r²SCAN+rVV10": 0.67, "optB88-vdW": 0.62, "RPBE": 0.6}}, "top_above_the_products_eV": {"clean": {"optB88-vdW": 0.33, "RPBE": 0.27}}, "reaction_energy_eV": {"covered": {"rev-vdW-DF2": -0.6, "r²SCAN+rVV10": -0.39, "optB88-vdW": -0.52, "RPBE": -0.26, "range": "0.34 eV, 77% of their mean size (0.21 eV without RPBE)", "signs": "agree"}, "clean": {"rev-vdW-DF2": 0.27, "r²SCAN+rVV10": 0.29, "optB88-vdW": 0.29, "RPBE": 0.34}}, "in_rev-vdW-DF2": {"apart": {"Mo(CO)2*": "Mo to 6 Mo; Mo to a spectator's N", "Mo(CO)*": "Mo to 6 Mo; Mo to a spectator's N (×2)", "CO*": "C to 2 Mo"}, "at_the_top": {"bonds_to_the_slab_Å": {"Mo1–Mo(s)": [2.49, 2.83, 2.87, 2.93, 3.08, 3.21], "C2–Mo(s)": [2.01]}, "own_bonds_Å": {"C2–O3": 1.17, "Mo1–C4": 2.05, "C4–O5": 1.16}, "bader_charge_e": -0.12, "bader_charges_e": {"Mo1": 0.75, "C2": 0.63, "O3": -1.11, "C4": 0.67, "O5": -1.06}, "work_function_eV": {"the_layer_alone": 5.4, "with_it": 5.42}, "wavenumbers_cm-1": "27i 80 84 107 115 170 217 280 346 365 386 425 437 1845 1900", "to_the_nearest_spectators_Å": ["Mo1–N(l) 1.97", "C2–N(l) 2.94", "C2–N(l) 3.05"], "structure_Å": "Mo1 0.00 0.00 0.64; C2 -2.33 1.70 0.94; O3 -1.92 2.53 1.66; C4 1.07 -0.69 2.24; O5 1.77 -0.86 3.16; Mo(s) -0.94 0.97 -1.89; Mo(s) 1.02 -0.91 -1.95; Mo(s) 2.05 1.55 -1.05; Mo(s) -1.35 -1.83 -0.38; Mo(s) 1.07 -2.60 0.33; Mo(s) -3.10 0.21 -0.17; N(l) 0.16 1.73 -0.28; N(l) -3.72 3.82 -0.55; N(l) -5.01 0.34 0.46"}}, "doubts": ["Some of these results are doubtful; see the notes after them."], "notes_on_the_results": {"doubts": ["Mo(CO)2*, with the layer, moves an atom of the slab by about 1.24 Å, so it doesn't simply lie on the face as that was cut.", "Mo(CO)*, with the layer, moves an atom of the slab by about 1.21 Å, so it doesn't simply lie on the face as that was cut.", "CO*, with the layer, moves an atom of the slab by about 0.98 Å, so it doesn't simply lie on the face as that was cut.", "The top, with the layer, moves an atom of the slab by about 1.32 Å, so it doesn't simply lie on the face as that was cut."]}, "run_times": ["a search for a fragment's layers with the learned potential PET-MAD (90 atoms): 2,764 s on 16 vCPUs (AMD EPYC).", "anneals by molecular dynamics, and relaxations with a learned potential, and not DFT (78 atoms): 84 s on one shared H100.", "relaxations with a learned potential, and not DFT (78 atoms): 1 s on one shared H100.", "rev-vdW-DF2 relaxation of a slab in our DFT code, 5 runs (78 atoms): 69 to 155 s each on 16 vCPUs (AMD EPYC, Intel Xeon).", "rev-vdW-DF2 single point on a slab in our DFT code, with a search for lower electronic states, 4 runs (78 to 83 atoms): 51 to 1,491 s each on 16 vCPUs (AMD EPYC, Intel Xeon).", "a search for a fragment's poses with the learned potential PET-MAD (71 atoms): 719 s on 16 vCPUs (Intel Xeon).", "a search for a step's saddles with the learned potential PET-MAD, 2 runs (71 to 83 atoms): 651 to 1,480 s each on 16 vCPUs (AMD EPYC, Intel Xeon).", "a search for a fragment's poses among spectators with the learned potential PET-MAD (83 atoms): 730 s on 16 vCPUs (Intel Xeon).", "rev-vdW-DF2 search for a saddle and its ends in our DFT code, with the learned potential PET-MAD choosing the steps (83 atoms): 8,046 s on 16 vCPUs (Intel Xeon).", "r²SCAN+rVV10 single point on a slab in our DFT code, with a search for lower electronic states, 2 runs (78 to 83 atoms): 215 to 469 s each on 16 vCPUs (AMD EPYC, Intel Xeon).", "optB88-vdW single point on a slab in our DFT code, with a search for lower electronic states, 2 runs (78 to 83 atoms): 56 to 144 s each on 16 vCPUs (AMD EPYC, Intel Xeon).", "RPBE single point on a slab in our DFT code, with a search for lower electronic states, 2 runs (78 to 83 atoms): 39 to 60 s each on 16 vCPUs (AMD EPYC).", "rev-vdW-DF2 force constants of an adsorbate by finite differences in our DFT code (83 atoms): 2,062 s on 16 vCPUs (Intel Xeon)."]}